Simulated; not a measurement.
{"formula": "ZrRhCu", "space_group": "Cmcm", "property": "plasma frequency and Fermi velocity", "method": {"name": "r²SCAN", "program": "The DFT code and BoltzTraP2 26.3.1", "known_error": "In our tests on 28 metals, its plasma frequencies missed the measured ones by 13% in the median and were mostly too high, most of all in the magnets Fe and FeSn, at 1.7 and 2.6 times the measured."}, "notes": ["BoltzTraP2 interpolated the bands from 6688 irreducible k-points. The sums over the Fermi surface are at 300 K, without spin–orbit coupling. The plasma frequency is Drude's, unscreened. All electrons are taken to have one mean free path λ, which isn't calculated. Correlations that make electrons heavier are left out."], "values": {"plasma_frequency_eV": 3.89, "rms_fermi_velocity_1e5_m_per_s": 3.78, "resistivity_times_mean_free_path_1e-16_ohm_m2": 13.7, "lowest_plasma_frequency_eV": 3.62, "highest_plasma_frequency_eV": 4.05, "resistivity_times_mean_free_path_along_best_axis_1e-16_ohm_m2": 12.4, "resistivity_times_mean_free_path_along_worst_axis_1e-16_ohm_m2": 15.5}, "structure": {"cell": {"a": 4.198, "b": 9.048, "c": 5.087}, "sites": [["Zr", "4c", 0, 0.2921, 0.25], ["Rh", "4c", 0, 0.6015, 0.25], ["Cu", "4a", 0, 0, 0]], "relaxed_in": "r²SCAN", "starting_structure": "a calculated one from the Alexandria database"}, "ground_state": {"method": "r²SCAN", "program": "dft", "energy_above_hull_meV_per_atom": 10, "magnetic_order": "none"}, "notes_on_the_results": {"notes": ["The plasma frequency is 4.05 eV along a, 4.00 along c and 3.62 along b, with a root mean square of 3.89. On their own k-mesh, these sums have 0.65 states per eV and atom at the Fermi level.", "The resistivity times λ is 12.4 × 10⁻¹⁶ Ω m² along c, 13.7 along a and 15.5 along b, with a harmonic mean of 13.7."]}, "run_times": {"this_property": ["r²SCAN single point with band energies, 5 runs (6 atoms, 480 k-points): from 15 s (bands at 144 k-points) to 26 s (bands at 320 k-points) on 4 vCPUs (AMD EPYC), summing to 1.9 min.", "r²SCAN single point with band energies, 9 runs (6 atoms, 480 k-points): from 9 s (bands at 372 k-points) to 18 s (bands at 1,338 k-points) on 16 vCPUs (AMD EPYC), summing to 2.2 min.", "BoltzTraP2, band interpolation and Boltzmann transport, 4 runs (6 atoms): from 6 s (4 bands, 144 irreducible k-points) to 37 s (5 bands, 2,443 irreducible k-points) on 4 vCPUs (Intel Xeon), summing to 56 s.", "BoltzTraP2, band interpolation and Boltzmann transport (6 atoms, 5 bands, 6,688 irreducible k-points): 2.2 min on 32 vCPUs (Intel Xeon).", "Together these used 1.9 vCPU-hours."]}}